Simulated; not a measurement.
{"reaction": "[Mn(C₃H₃O₄)(H₂O)₄]⁺ ⇌ [Mn(C₃H₂O₄)(H₂O)₄] + H⁺", "what": "Loss of a proton from Mn(II) with 1 × malonate, at a net charge of +1", "ligand": {"name": "malonate", "as_a_neutral_molecule": "C₃H₄O₄", "SMILES_without_its_movable_protons,_and_with_its_donors_numbered": "[O-:1]C(=[O:2])CC([O-:3])=[O:4]"}, "about": "An equilibrium in water at 25 °C and infinite dilution, of the sort that decides what wet etches, cleans and polishes dissolve and keep in solution. A complex here has one central atom, and is given in its lowest form found, with whatever number of bound waters that has. Ions and ligands are crossed to fill series, so many of these species would really precipitate, polymerise or react further, or form too slowly to be seen, and none of that is considered.", "series": ["Loss of a proton from M(II) with 1 × malonate, at a net charge of +1", "Loss of a proton from Mn(II) with 1 × L, at a net charge of +1", "Loss of a proton from Mn(II) with n × malonate, at a net charge of +3 − 2n", "Loss of a proton from Mn(II) with 1 × malonate, at a net charge of q"], "method": {"solvent": "There are two models of the water, both inside a continuum. The fuller one gives each solute 12 explicit outer waters, beyond any that are bound to its centre. The other has no outer waters. The continuum has no hydrogen bonds, and hydrates small or highly charged ions too weakly, so without outer waters a reaction that neutralises charge is often too favourable by many powers of ten.", "structures": "The learned potential OrbMol-v2, with a cheap continuum and corrections from DFT, searched the number of bound waters, the donors, the protons' places, the shape and the conformation. The lowest forms were then relaxed in B3LYP-D4 by PySCF, in C-PCM water with SMD's radii, with def2-SVP on H to F, def2-TZVP on heavier atoms (less the main groups' f functions), and diffuse functions on N, chalcogens and halogens. They were ranked by their free energy in ωB97M-V, the main method, less 8 kJ/mol for each bound water, which is our estimate of its gain from outer waters. The lowest was given outer waters, as were any close second and any likely form with one or two more bound waters, which may last only among outer ones. The lowest of those was then taken, by that method and the potential's vibrations, or by DFT's own where those were in doubt. It's used in every method. The model with no outer waters uses the form from which that cluster was begun, which needn't be its own lowest. Except under its clusters, a species is described below as it is with no outer waters.", "outer_waters": "The learned potential searched about 250 arrangements of the outer waters on that form, and B3LYP-D4 relaxed the whole of the likeliest cluster in which the solute keeps its protons and ligands. Its vibrations are from one-sided differences of DFT's forces, less the potential's estimate of their anharmonic error. A solute X has the chemical potential of X(H₂O)₁₂, less that of (H₂O)₁₂ at a twelfth of the liquid's concentration. One minimum so stands for the liquid's many arrangements. Bound waters may come off as it relaxes, which leaves more than 12 outer ones, and those further ones are subtracted at water's own chemical potential. The solute's conformation isn't searched again among the waters, so it may keep an inner hydrogen bond that they would really open. A free ligand, or an ion with only water's ligands, usually has the mean of two or three independent searches. Any CCSD(T) value with outer waters is ωB97M-V's, plus what CCSD(T) changes in the reaction without them, in which each proton is for this counted as H₃O⁺ less H₂O. There is none if a species has another form among the waters.", "free_energies": "All methods share the terms for nuclear motion: a rigid rotor with B3LYP-D4's unscaled harmonic vibrations, from differences of its forces, with Grimme's free-rotor entropy for modes under about 100 cm⁻¹. Small imaginary wavenumbers, which waters' nearly free turns often give, count as real. The terms include the spin's multiplicity and the symmetry number, which for a complex and its clusters is that of its donors on the nearest ideal polyhedron, halved if it's chiral and its ligand isn't. A linear complex has the whole molecule's, if that is larger. Other forms, conformers and orbital degeneracy aren't counted. Solutes are at 1 mol/L, and water is the pure liquid.", "energies": "Final energies are single points by PySCF, in the def2-TZVPD basis with density fitting, in SMD's continuum of water at 25 °C, with SMD18's radii for Br and I and at least 2 Å for each metal. Elements past Kr have def2's scalar-relativistic core potentials, and there is no other relativity, no spin–orbit coupling and no counterpoise correction. The second continuum is C-PCM, with 1.2 times the van der Waals radii (1.32 Å for H, and at least 2.4 Å for metals) and no surface tensions. The values in a vacuum are on the same structures. There most ions with two or more negative charges don't bind their last electrons, which only the basis holds in. Open shells are unrestricted. Several fillings of the centre's open shell were tried where its levels lie close.", "water": "With outer waters, a water molecule's chemical potential is the step from (H₂O)₁₂ to (H₂O)₁₃, by the means of about 16 searches of each. Without them, it's that of one molecule in the continuum, at 55.34 mol/L.", "protons": "With outer waters, the proton's chemical potential is calculated, as the step from (H₂O)₁₂ to H⁺(H₂O)₁₂. Without them it isn't calculated: its hydration free energy is −1112.5 kJ/mol, which Tissandier and colleagues derived from measurements (as given by Kelly, Cramer and Truhlar, J. Phys. Chem. B 111, 408).", "properties": "Charges, spins and Wiberg's bond orders are of ωB97M-V's orbitals in SMD, in intrinsic atomic orbitals that are built on the free atoms' Hartree–Fock orbitals. The frontier levels are that calculation's too, where the lowest empty one is often a diffuse state, and the dipole is about the centre of mass.", "tests": "Of 464 species that were searched again with twice the starts, 13 came out over 14 kJ/mol lower with outer waters, which is 2.5 powers of ten in a constant, and 13 as much higher. The largest fall was 25 kJ/mol. Of 925 searches of outer waters on ions that had several, 1 ended over 25 kJ/mol above their middle one, or the lower of two. Such a stray is left out, but wouldn't be noticed in a complex with a ligand, which nearly always has only one. In 189 reactions with no outer waters, ωB97M-V/def2-QZVPPD was 2.9 kJ/mol from the main method on average (4.2% of their free energies' mean size). In 189 reactions with no outer waters, ωB97M-V by Psi4 was 0.9 kJ/mol from the main method on average (1.3% of their free energies' mean size).", "runs": "The runs below include those on rival forms, whose warnings needn't apply to the forms that are used."}, "results": [{"model": "with 12 outer waters", "equation": "[Mn(C₃H₃O₄)(H₂O)₄]⁺ ⇌ [Mn(C₃H₂O₄)(H₂O)₄] + H⁺", "known_error": "Against 183 pKa values of complexes and oxoacids that were measured, or follow from measured constants, ωB97M-V's values with 12 outer waters were 1.6 powers of ten off on average (26% of their mean size), with a mean error of −0.3. The other methods' average misses were: PBE0-D3(BJ) 2.2, r²SCAN-D4 2.6, CCSD(T) 2.1 (on 81). Between like-charged cases that differ only in the ion or the ligand, the 1548 changes were off by 55% of their measured mean size, and 90% of the 1221 of a power of ten or more had the right sign. Within one oxidation state, the 563 changes were off by 80% of their measured mean size, and 85% of the 362 of a power of ten or more had the right sign. The check of ωB97M-V, whose marks were 2 powers of ten, 50% and 85%, was missed. For the 50 with this case's charges, the mean error was −0.1, with a standard deviation of 2.5. For the 6 with this ion, the mean error was −0.4, with a standard deviation of 2.2. Too few have this ligand to give an error for those.", "scatter": "Independent searches of one solute's outer waters scatter by about 6 kJ/mol, which here is a standard deviation of about 1.4 in the value.", "pKa": {"ωB97M-V": 2.1, "PBE0-D3(BJ)": 1.2, "r²SCAN-D4": 1.0}, "agreement": "The 3 methods agree in sign, and span 1.1, or 52% of ωB97M-V's value. They share the structures and the model of the water, whose errors aren't in that spread."}, {"model": "with no outer waters", "equation": "[Mn(C₃H₃O₄)(H₂O)₄]⁺ ⇌ [Mn(C₃H₂O₄)(H₂O)₄] + H⁺", "known_error": "Against 184 pKa values of complexes and oxoacids that were measured, or follow from measured constants, ωB97M-V's values with no outer waters were 3.7 powers of ten off on average (61% of their mean size), with a mean error of −1.6. The other methods' average misses were: PBE0-D3(BJ) 3.7, r²SCAN-D4 3.6, LC-ωPBE-D3(BJ) 3.8, CCSD(T) 4.3 (on 98). Between like-charged cases that differ only in the ion or the ligand, the 1583 changes were off by 91% of their measured mean size, and 87% of the 1256 of a power of ten or more had the right sign. Within one oxidation state, the 564 changes were off by 118% of their measured mean size, and 85% of the 363 of a power of ten or more had the right sign. The check of ωB97M-V, whose marks were 2 powers of ten, 50% and 85%, was missed. For the 50 with this case's charges, the mean error was −2.6, with a standard deviation of 3.1. For the 6 with this ion, the mean error was −0.8, with a standard deviation of 2.0. Too few have this ligand to give an error for those.", "pKa": {"ωB97M-V": 0.5, "PBE0-D3(BJ)": 3.0, "r²SCAN-D4": 1.9, "LC-ωPBE-D3(BJ)": 3.0}, "agreement": "The 4 methods agree in sign, and span 2.5. They share the structures and the model of the water, whose errors aren't in that spread.", "in_another_continuum": {"ωB97M-V in C-PCM": 1.1}}], "free_energy's_parts_kJ_per_mol": {"ωB97M-V energy in a vacuum": 1049.5, "ωB97M-V SMD solvation": 113.6, "the protons' cited hydration": -1112.5, "B3LYP-D4 nuclear motion, with spin and symmetry": -47.8, "total with no outer waters": 2.7, "ωB97M-V change to the model with outer waters": 9.3, "total with 12 outer waters": 12.0}, "species": [{"species": "[Mn(C₃H₃O₄)(H₂O)₄]⁺", "spin": "sextet", "spins_tried": ["sextet"], "ωB97M-V_⟨S²⟩": 8.752, "coordination_number": 6, "shape": "octahedral", "opposite_each_other": ["H₂O and H₂O", "H₂O and carboxyl O of C₃H₃O₄", "H₂O and carboxyl O of C₃H₃O₄"], "bonds_to_the_centre": [{"donor": "carboxyl O of C₃H₃O₄", "B3LYP-D4_lengths_Å": [2.1, 2.225], "ωB97M-V_bond_orders": [0.21, 0.14]}, {"donor": "H₂O", "B3LYP-D4_lengths_Å": [2.215, 2.221, 2.232, 2.233], "ωB97M-V_bond_orders": [0.15, 0.15, 0.14, 0.14]}], "ωB97M-V_charges_e": {"Mn": 1.46, "C₃H₃O₄": -0.79, "H₂O, on average": 0.08}, "ωB97M-V_spin_on_the_centre": 4.8, "the_ligands'_movable_protons_are_on": {"carboxyl O": 1}, "most_positive_proton": {"on": "O", "ωB97M-V_charge_e": 0.438, "B3LYP-D4_bond_length_Å": 0.978}, "ωB97M-V_levels_eV": {"highest filled": -9.335, "lowest empty": 0.425}, "ωB97M-V_dipole_D": 19.23, "ωB97M-V_SMD_solvation_energy_kJ_per_mol": -403.8, "B3LYP-D4_zero_point_energy_kJ_per_mol": 423.7, "symmetry_number": 2, "searched": {"relaxations by the learned potential": 220, "constitutions ranked by DFT": 32, "forms that DFT began to relax": 9}, "other_forms": [{"form": "[Mn(C₃H₃O₄)(H₂O)₅]⁺", "spin": "sextet", "shape": "octahedral", "donors": {"carboxyl O of C₃H₃O₄": 1, "H₂O": 5}, "the_ligands'_movable_protons_are_on": {"carboxyl O": 1}, "free_energy_above_it_with_no_outer_waters_kJ_per_mol": {"ωB97M-V": 2.5, "PBE0-D3(BJ)": 1.7, "r²SCAN-D4": 0.1, "LC-ωPBE-D3(BJ)": 6.2}}], "B3LYP-D4_harmonic_wavenumbers_cm⁻¹": "18 31 36 51 69 71 76 85 89 93 102 108 110 122 139 166 194 230 274 284 292 298 319 327 333 344 396 426 479 485 490 493 522 586 662 680 789 936 958 968 1160 1206 1282 1368 1393 1433 1574 1575 1576 1578 1625 1703 3053 3172 3674 3753 3754 3754 3756 3829 3829 3832 3833", "B3LYP-D4_atoms_Å": "Mn 0.000 0.000 0.000; O -0.478 2.006 0.395; C -1.461 2.740 0.043; O -1.653 3.898 0.447; C -2.449 2.172 -0.996; C -2.907 0.764 -0.749; O -2.166 -0.179 -0.476; O -4.212 0.600 -0.872; H -1.910 2.152 -1.960; H -3.312 2.837 -1.103; O 0.505 0.441 -2.130; O -0.324 -0.591 2.128; O 2.151 0.137 0.509; O 0.112 -2.168 -0.468; H -4.449 -0.339 -0.734; H 1.177 -0.117 -2.553; H 0.767 1.355 -2.325; H -0.727 0.087 2.694; H -0.847 -1.395 2.279; H 2.797 0.065 -0.213; H 2.493 -0.425 1.223; H 0.996 -2.532 -0.640; H -0.445 -2.491 -1.195", "forms_compared_with_outer_waters": {"about": "Each is from its own search, and as DFT left it. Their free energies are by ωB97M-V and the learned potential's vibrations, and are unsure by about 10 kJ/mol. ", "forms": [{"form": "[Mn(C₃H₃O₄)(H₂O)₄]⁺", "spin": "sextet", "shape": "octahedral", "donors": {"carboxyl O of C₃H₃O₄": 2, "H₂O": 4}, "the_ligands'_movable_protons_are_on": {"carboxyl O": 1}, "free_energy_kJ_per_mol": 0}, {"form": "[Mn(C₃H₃O₄)(H₂O)₅]⁺", "spin": "sextet", "shape": "octahedral", "donors": {"carboxyl O of C₃H₃O₄": 1, "H₂O": 5}, "the_ligands'_movable_protons_are_on": {"carboxyl O": 1}, "free_energy_kJ_per_mol": 3}]}, "its_clusters_with_outer_waters": [{"hydrogen_bonds_given_to_the_outer_waters": 9, "hydrogen_bonds_taken_from_them": 6, "ωB97M-V_charge_on_them_e": 0.35, "B3LYP-D4_bonds_to_the_centre_Å": {"carboxyl O of C₃H₃O₄": [2.152, 2.201], "H₂O": [2.206, 2.24, 2.245, 2.255]}, "ωB97M-V_chemical_potential_less_that_with_no_outer_waters_kJ_per_mol": -24.6}], "the_first_cluster's_B3LYP-D4_atoms_Å": "Mn 0.000 0.000 0.000; O -0.684 2.038 0.100; C -1.636 2.657 -0.477; O -1.723 3.901 -0.528; C -2.712 1.850 -1.208; C -3.018 0.471 -0.687; O -2.159 -0.317 -0.283; O -4.282 0.139 -0.731; H -2.330 1.705 -2.236; H -3.632 2.439 -1.289; O 0.525 0.312 -2.171; O -0.101 -0.356 2.174; O 2.185 0.337 0.358; O -0.034 -2.187 -0.509; H -4.409 -0.840 -0.447; H 1.426 -0.061 -2.300; H 0.574 1.259 -2.476; H 0.021 0.473 2.710; H -0.924 -0.804 2.511; H 2.686 -0.006 -0.419; H 2.490 -0.179 1.139; H 0.850 -2.631 -0.582; H -0.411 -2.215 -1.424; O 3.020 -0.857 -1.948; H 3.849 -0.814 -2.448; H 2.918 -1.792 -1.643; O 1.570 3.002 1.219; H 2.087 2.223 0.933; H 0.683 2.802 0.826; O -2.331 -1.640 2.941; H -2.237 -2.118 3.779; H -2.330 -2.338 2.241; O 2.444 -1.245 2.603; H 1.469 -1.081 2.602; H 2.772 -0.894 3.445; O -1.068 -1.780 -3.003; H -0.681 -2.252 -3.756; H -0.559 -0.940 -2.935; O 0.868 4.753 -1.051; H -0.064 4.582 -0.775; H 1.391 4.341 -0.337; O -4.614 -2.328 -0.027; H -4.953 -2.860 -0.764; H -3.739 -2.728 0.207; O 3.472 -3.569 1.621; H 3.080 -2.776 2.062; H 3.110 -4.332 2.097; O -2.184 -3.325 0.787; H -1.367 -2.999 0.334; H -2.070 -4.280 0.898; O 2.426 -3.272 -0.840; H 2.844 -3.453 0.046; H 2.464 -4.106 -1.332; O 0.430 1.933 3.512; H 0.940 2.394 2.801; H 1.063 1.796 4.233; O 0.654 2.853 -3.037; H 1.356 2.984 -3.692; H 0.806 3.545 -2.345"}, {"species": "[Mn(C₃H₂O₄)(H₂O)₄]", "spin": "sextet", "spins_tried": ["sextet"], "ωB97M-V_⟨S²⟩": 8.752, "coordination_number": 6, "shape": "octahedral", "opposite_each_other": ["H₂O and H₂O", "H₂O and carboxyl O of C₃H₂O₄", "H₂O and carboxyl O of C₃H₂O₄"], "bonds_to_the_centre": [{"donor": "carboxyl O of C₃H₂O₄", "B3LYP-D4_lengths_Å": [2.112, 2.115], "ωB97M-V_bond_orders": [0.21, 0.2]}, {"donor": "H₂O", "B3LYP-D4_lengths_Å": [2.249, 2.249, 2.261, 2.262], "ωB97M-V_bond_orders": [0.14, 0.14, 0.14, 0.13]}], "ωB97M-V_charges_e": {"Mn": 1.45, "C₃H₂O₄": -1.75, "H₂O, on average": 0.08}, "ωB97M-V_spin_on_the_centre": 4.79, "most_positive_proton": {"on": "O", "ωB97M-V_charge_e": 0.431, "B3LYP-D4_bond_length_Å": 0.971}, "ωB97M-V_levels_eV": {"highest filled": -8.813, "lowest empty": 0.518}, "ωB97M-V_dipole_D": 21.97, "ωB97M-V_SMD_solvation_energy_kJ_per_mol": -290.2, "B3LYP-D4_zero_point_energy_kJ_per_mol": 392.2, "symmetry_number": 2, "searched": {"relaxations by the learned potential": 660, "constitutions ranked by DFT": 84, "forms that DFT began to relax": 12}, "other_forms": [{"form": "[Mn(C₃H₂O₄)(H₂O)₅]", "spin": "sextet", "shape": "octahedral", "donors": {"carboxyl O of C₃H₂O₄": 1, "H₂O": 5}, "free_energy_above_it_with_no_outer_waters_kJ_per_mol": {"ωB97M-V": 21.6, "PBE0-D3(BJ)": 20.5, "r²SCAN-D4": 16.2, "LC-ωPBE-D3(BJ)": 26.1}}, {"form": "[Mn(C₃H₂O₄)(H₂O)₃]", "spin": "sextet", "shape": "trigonal bipyramidal", "donors": {"carboxyl O of C₃H₂O₄": 2, "H₂O": 3}, "free_energy_above_it_with_no_outer_waters_kJ_per_mol": {"ωB97M-V": 8.7, "PBE0-D3(BJ)": 4.2, "r²SCAN-D4": 8.0, "LC-ωPBE-D3(BJ)": 3.0}}], "B3LYP-D4_harmonic_wavenumbers_cm⁻¹": "31 44 50 57 65 72 85 94 95 99 106 118 119 124 149 185 198 219 268 272 290 304 316 335 356 362 401 457 459 464 477 509 576 660 706 823 949 962 977 1159 1285 1345 1423 1433 1569 1575 1576 1586 1587 1605 3063 3158 3755 3756 3758 3760 3832 3833 3834 3835", "B3LYP-D4_atoms_Å": "Mn 0.000 0.000 0.000; O 3.347 -2.479 -0.746; C 2.191 -2.094 -0.476; O 1.766 -0.912 -0.724; C 1.213 -3.094 0.154; C 0.548 -2.639 1.458; O -0.100 -1.535 1.447; O 0.641 -3.371 2.464; H 1.721 -4.050 0.315; H 0.403 -3.250 -0.580; O 0.290 1.647 -1.504; O -1.430 -1.024 -1.421; O 1.049 1.401 1.433; O -1.855 1.055 0.710; H -0.458 2.251 -1.642; H 0.563 1.371 -2.394; H -1.609 -0.546 -2.247; H -1.162 -1.915 -1.696; H 1.301 0.991 2.277; H 1.867 1.796 1.091; H -1.787 1.481 1.579; H -2.667 0.524 0.747", "forms_compared_with_outer_waters": {"about": "Each is from its own search, and as DFT left it. Their free energies are by ωB97M-V and the learned potential's vibrations, and are unsure by about 10 kJ/mol. ", "forms": [{"form": "[Mn(C₃H₂O₄)(H₂O)₄]", "spin": "sextet", "shape": "octahedral", "donors": {"carboxyl O of C₃H₂O₄": 2, "H₂O": 4}, "free_energy_kJ_per_mol": 0}, {"form": "[Mn(C₃H₂O₄)(H₂O)₅]", "spin": "sextet", "shape": "octahedral", "donors": {"carboxyl O of C₃H₂O₄": 1, "H₂O": 5}, "free_energy_kJ_per_mol": 9}]}, "its_clusters_with_outer_waters": [{"hydrogen_bonds_given_to_the_outer_waters": 7, "hydrogen_bonds_taken_from_them": 8, "ωB97M-V_charge_on_them_e": 0.02, "B3LYP-D4_bonds_to_the_centre_Å": {"carboxyl O of C₃H₂O₄": [2.166, 2.199], "H₂O": [2.199, 2.228, 2.248, 2.263]}, "ωB97M-V_chemical_potential_less_that_with_no_outer_waters_kJ_per_mol": -22.3}], "the_first_cluster's_B3LYP-D4_atoms_Å": "Mn 0.000 0.000 0.000; O 3.020 -2.676 -1.202; C 2.105 -2.223 -0.483; O 1.913 -0.975 -0.288; C 1.151 -3.222 0.182; C 0.448 -2.652 1.402; O -0.481 -1.788 1.186; O 0.804 -3.002 2.545; H 1.712 -4.128 0.440; H 0.399 -3.484 -0.580; O 0.770 1.747 -1.187; O -0.761 -0.982 -1.814; O 0.597 1.021 1.888; O -1.979 1.080 0.188; H -0.005 2.250 -1.528; H 1.263 1.460 -2.003; H -0.930 -0.437 -2.623; H -1.559 -1.522 -1.619; H 0.975 0.420 2.586; H 1.263 1.725 1.710; H -1.954 1.707 0.928; H -2.768 0.500 0.376; O -2.608 -2.582 -0.537; H -1.864 -2.499 0.097; H -3.271 -1.966 -0.160; O -1.527 1.585 3.588; H -0.777 1.539 2.951; H -2.117 2.269 3.239; O 2.327 2.819 0.766; H 1.787 2.636 -0.041; H 2.399 3.782 0.844; O 5.651 0.722 -1.842; H 5.647 1.618 -2.211; H 5.089 0.776 -1.024; O -0.868 0.691 -3.961; H 0.110 0.780 -3.922; H -1.203 1.457 -3.449; O 4.050 0.648 0.347; H 3.319 0.045 0.074; H 3.594 1.493 0.542; O -1.686 2.614 -2.083; H -2.024 2.132 -1.294; H -2.100 3.489 -2.072; O 1.398 -0.647 3.848; H 1.117 -1.529 3.506; H 0.811 -0.470 4.599; O 1.904 0.947 -3.496; H 2.350 1.655 -3.984; H 2.590 0.227 -3.384; O -3.948 -0.596 0.900; H -4.847 -0.291 1.093; H -3.511 -0.780 1.778; O 3.820 -0.907 -3.158; H 3.556 -1.534 -2.440; H 4.525 -0.349 -2.752; O -2.373 -1.032 3.036; H -2.123 -0.114 3.289; H -1.629 -1.337 2.462"}], "run_times": ["a search by a learned potential (OrbMol-v2, with a cheap continuum), with single points and forces by B3LYP-D4 in C-PCM water in PySCF, 3 runs (25 to 29 atoms): 669 to 819 s each on 16 vCPUs (AMD EPYC).", "relaxation of the likeliest forms by B3LYP-D4 in C-PCM water, in PySCF, 5 runs (22 to 29 atoms): 198 to 1,264 s each on 16 vCPUs (AMD EPYC, Intel Xeon).", "a search by a learned potential (OrbMol-v2, with a cheap continuum), with single points by B3LYP-D4 in C-PCM water in PySCF (3 atoms): 18 s on 8 vCPUs (AMD EPYC).", "relaxation of the likeliest forms by B3LYP-D4 in C-PCM water, in PySCF (3 atoms): 17 s on 4 vCPUs (AMD EPYC).", "vibrations by B3LYP-D4 in C-PCM water, in PySCF (3 atoms): 5 s on 4 vCPUs (AMD EPYC).", "def2-TZVPD single points in PySCF, in four functionals in SMD water, and in ωB97M-V also in C-PCM and a vacuum, 6 runs (3 to 23 atoms): 11 to 1,085 s each on 4 vCPUs (AMD EPYC).", "def2-TZVPD single points in PySCF, in four functionals in SMD water, and in ωB97M-V also in C-PCM and a vacuum, 5 runs (25 to 29 atoms): 857 to 1,219 s each on 8 vCPUs (AMD EPYC, Intel Xeon).", "vibrations by B3LYP-D4 in C-PCM water, in PySCF, 6 runs (19 to 26 atoms): 484 to 1,258 s each on 16 vCPUs (AMD EPYC, Intel Xeon).", "a search of outer waters by a learned potential (OrbMol-v2, with a cheap continuum), 4 runs (58 to 62 atoms): 676 to 1,466 s each on 32 vCPUs (AMD EPYC, Intel Xeon).", "relaxation with outer waters by B3LYP-D4 in C-PCM water, in PySCF, 4 runs (58 to 62 atoms): 868 to 1,778 s each on 32 vCPUs (AMD EPYC, Intel Xeon).", "def2-TZVPD single points in PySCF, in three functionals in SMD water, 4 runs (58 to 62 atoms): 970 to 1,634 s each on 32 vCPUs (AMD EPYC, Intel Xeon).", "vibrations with outer waters by B3LYP-D4 in C-PCM water, in PySCF, 8 runs (58 to 59 atoms): 1,837 to 2,990 s each on 32 vCPUs (AMD EPYC, Intel Xeon).", "a search by a learned potential (OrbMol-v2, with a cheap continuum), with single points by B3LYP-D4 in C-PCM water in PySCF (25 atoms): 472 s on 16 vCPUs (AMD EPYC).", "relaxation of the likeliest forms by B3LYP-D4 in C-PCM water, in PySCF (19 atoms): 233 s on 8 vCPUs (AMD EPYC)."]}